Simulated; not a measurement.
{"formula": "Au5InGa", "space_group": "P4/mmm", "property": "Mössbauer parameters", "of": {"nucleus": "197Au"}, "method": {"name": "r²SCAN", "program": "dft", "known_error": "Those of linear gold(I) were 11 to 38% too small, and those of square-planar gold(III) up to 1.9 mm/s off, most of all where the measured one is near zero."}, "notes": ["Spin–orbit coupling is left out, which can move the gradients at and beside Au and In. In our tests it moved some heavy elements' by next to nothing, and Bi's in Bi₂Se₃ by over half."], "caution": "Some of these results are doubtful; see the notes after them.", "structure": {"cell": {"a": 4.299, "c": 7.058}, "sites": [["Au", "1a", 0, 0, 0], ["Au", "4i", 0, 0.5, 0.2877], ["In", "1c", 0.5, 0.5, 0], ["Ga", "1d", 0.5, 0.5, 0.5]], "relaxed_in": "r²SCAN", "starting_structure": "a calculated one from the Alexandria database"}, "values": {"sites": {"Au1": {"isomer_shift_mm_per_s": null, "quadrupole_splitting_mm_per_s": -0.87, "Vzz_1e21_V_per_m2": -8.17, "asymmetry": 0, "Vzz_axis": "along c"}, "Au2": {"isomer_shift_mm_per_s": null, "quadrupole_splitting_mm_per_s": -0.28, "Vzz_1e21_V_per_m2": -2.67, "asymmetry": 0.06, "Vzz_axis": "at right angles to c"}}}, "ground_state": {"method": "r²SCAN", "program": "dft", "energy_above_hull_meV_per_atom": 49, "magnetic_order": "none"}, "notes_on_the_results": {"notes": ["The parameters are for atoms at rest. Velocities are for the γ ray of 77.3 keV. The splitting has the sign of eQVzz, for the ground level's tabulated quadrupole moment Q of +547 mb (Stone, IAEA, INDC(NDS)-0833, 2021). A site's number counts its element's sites in the structure's order.", "At Au1 the isomer shift comes out as −0.22 mm/s.", "At Au2 the isomer shift comes out as +1.22 mm/s.", "At Au2, a coarser mesh of k-points changes the quadrupole splitting by 0.03 mm/s.", "By Löwdin's projections in the DFT code, Au1's d orbitals hold 9.75 electrons, and dxy + dx²−y² − (dxz + dyz)/2 − dz² is −0.03, with z along the axis of Vzz; Au2's d orbitals hold 9.70 electrons, and dxy + dx²−y² − (dxz + dyz)/2 − dz² is −0.10, with z along the axis of Vzz. These counts move charge from anions to cations, so they compare only between sites with like neighbours, and to about 0.03 electron. A positive imbalance makes Vzz more positive, but uneven p orbitals, which aren't counted, often outweigh it.", "The isomer shift is against a source in Pt, from the density at the nucleus by a straight line that is fitted to the measured shifts of 12 sites. It misses those by nearly a fifth of their range, so the shift isn't given as a value."]}, "run_times": {"this_property": ["r²SCAN single point with electric field gradients (7 atoms, 3,072 k-points): 28 s on 4 vCPUs (Intel Xeon).", "r²SCAN single point with electric field gradients on a coarser k-mesh as a check (7 atoms, 1,440 k-points): 20 s on 4 vCPUs (Intel Xeon).", "r²SCAN single point (7 atoms, 640 k-points): 26 s on 4 vCPUs (AMD EPYC).", "Together these used 4.9 vCPU-minutes."]}}